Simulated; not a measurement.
{"formula": "Ti3SnO7", "space_group": "P2_1/m", "property": "large polarons", "method": {"name": "r²SCAN, by Fröhlich's model and Feynman's solution of it, from the band masses, the Born charges and the vibrations at Γ", "program": "dft", "known_error": "In our tests on six simple semiconductors and halides, the electrons' coupling lay within 20% of the value that follows from measurements in five (listed by Devreese, arXiv:cond-mat/0004497) and was half of it in CuCl (whose measured phonon we took from memory), and holes, edges of d or f bands and compounds of Pb, Bi or Po weren't tested."}, "notes": ["Spin–orbit coupling is left out. Where an edge is made of the levels of Sn, other than s levels, it can change that carrier's mass severalfold, and the other values change with the mass.", "Masses are in electron masses, at the polar phonons' energy from each band edge, and α is the Fröhlich coupling. The model leaves out short-range forces, which can trap a carrier whatever its α.", "Here k is in the reciprocal vectors of the cell that is given.", "The remaining notes are on the crystal's structure and ground state.", "The gap in r²SCAN is typically 20 to 30% too narrow, by our tests."], "caution": "Some of these results are doubtful; see the notes after them.", "structure": {"cell": {"a": 6.561, "b": 3.779, "c": 10.748, "beta": 97.94}, "sites": [["Ti", "2e", 0.0485, 0.25, 0.3951], ["Ti", "2e", 0.1942, 0.25, 0.0649], ["Ti", "2e", 0.7497, 0.25, 0.156], ["Sn", "2e", 0.5007, 0.25, 0.6385], ["O", "2e", 0.0688, 0.25, 0.2169], ["O", "2e", 0.2397, 0.25, 0.8818], ["O", "2e", 0.3422, 0.25, 0.4505], ["O", "2e", 0.458, 0.25, 0.1235], ["O", "2e", 0.7484, 0.25, 0.3271], ["O", "2e", 0.8567, 0.25, 0.9806], ["O", "2e", 0.9684, 0.25, 0.5727]], "relaxed_in": "r²SCAN", "starting_structure": "a guess, made by putting other elements into another crystal's structure, and relaxing or resizing it with learned potentials"}, "values": {"electron_frohlich_coupling": null, "electron_polaron_binding_meV": null, "electron_polaron_mass_m_e": null, "hole_frohlich_coupling": null, "hole_polaron_binding_meV": null, "hole_polaron_mass_m_e": null, "mean_longitudinal_polar_phonon_meV": null}, "ground_state": {"method": "r²SCAN", "program": "dft", "energy_above_hull_meV_per_atom": 36, "magnetic_order": "none"}, "notes_on_the_results": {"notes": ["A vibration at Γ is imaginary, at 79i cm⁻¹, so the crystal would distort. That vibration's kinetic energy is 59% Sn and 34% O.", "ε∞ is 6.27. What follows is for the undistorted crystal, and leaves out any vibration that stays imaginary with the long wave's own field. By the others, 1/ε∞ − 1/ε₀, as a mean over directions, is 0.143. The longitudinal polar modes that screen most lie between 44 and 110 meV. Of all this, only ε∞ counts as a value.", "Electrons, at Γ: the conductivity mass is 3.0, and α uses ⟨√m⟩² = 5.6. Summed over the polar modes, α is 4.65, and with a mean phonon of 76 meV the length √(ħ/2mω) is 3.0 Å. The polaron is bound by 380 meV, and its mass is 60. With the band's anisotropy, the coupling is taken to add to the polaron's mass as α = 7.42 would in a round band. By direction and band, the masses run from about 1.1 to 57 or more, so one mass stands for them only roughly. The polaron's binding and mass are unsure, and α is rough, since the length is too short for a model that treats the crystal as a continuum. Another valley at a point near k = (0, 0.41, 0.5), 0.13 eV further from the gap, is left out. None of these numbers for the electrons counts as a value, since the crystal would distort.", "Holes, at a point near k = (0.48, 0.45, −0.42): the conductivity mass is 0.49, and α uses ⟨√m⟩² = 6.1. Summed over the polar modes, α is 4.83, and with a mean phonon of 77 meV the length √(ħ/2mω) is 2.9 Å. The polaron is bound by 399 meV, and its mass is 0.59. With the band's anisotropy, the coupling is taken to add to the polaron's mass as α = 0.99 would in a round band. By direction and band, the masses run from about 2.6 to 36 or more, so one mass stands for them only roughly. The polaron's binding and mass are unsure, and α is rough, since the length is too short for a model that treats the crystal as a continuum. None of these numbers for the holes counts as a value, since the crystal would distort, and since their band is so far from a parabola that the fitted conductivity mass may be far too light."]}, "run_times": {"this_property": ["r²SCAN DFPT Γ-point phonons, permittivity and Born charges with their ground state (22 atoms, 60 k-points, further k-points of its own for the field's response): 73 s on 16 vCPUs (AMD EPYC).", "r²SCAN single point with band energies, 2 runs (22 atoms, 36 k-points): 7 s (bands at 105 k-points) and 78 s (bands at 393 k-points) on 16 vCPUs (AMD EPYC).", "r²SCAN single point with band energies, 4 runs (22 atoms, 36 k-points): from 10 s (bands at 1 k-point) to 13 s (bands at 15 k-points) on 4 vCPUs (AMD EPYC), summing to 46 s.", "Together these used 45 vCPU-minutes."]}}